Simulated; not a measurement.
{"formula": "C14H18Ag2Br4N2", "space_group": "P2_1/c", "property": "relaxed structure and formation energy", "method": {"name": "r²SCAN+rVV10", "program": "dft", "known_error": "On molecular and organic crystals with hydrogen in our tests, none with a Hubbard U, it put 14 formation energies 0.1 eV per atom below their measured enthalpies, and made volumes 5% too small, on average. Its competing phases and elements may have used any of our builds. Put on one zero, their energies agreed within 0.13 meV per atom in nine of ten, but about one magnetic run in fifty ended in another state."}, "notes": ["The hull is built from a list of measured and predicted phases of these elements, in the same method. Most of those were relaxed by a learned potential and then loosely by DFT, which in a few left the potential's cell as it was.", "In our tests the cohesive energies of 22 transition metals missed by 0.4 eV per atom on average, and a compound carries its elements' errors in proportion.", "The formation energy leaves out zero-point energy, which matters with so much hydrogen.", "An organic compound can lie far above the hull and still keep, since its bonds change only over high barriers.", "The groups are judged by their atoms' distances, and leave out bonds to metals.", "A label such as C1 counts that element's sites, in the structure's order.", "The formation energy is relative to fcc Ag, graphite, N₂ molecules, H₂ molecules and solid Br₂.", "Our list of phases has no other structure of this formula, so none was compared.", "r²SCAN+rVV10 puts Cu's and Ag's filled d levels too high, so such a compound's gap is typically 0.6 to 1.1 eV too narrow, and can close."], "structure": {"cell": {"a": 8.857, "b": 16.154, "c": 6.846, "beta": 98.35}, "sites": [["Ag", "4e", 0.2261, 0.2469, 0.0989], ["C", "4e", 0.0431, 0.5564, 0.746], ["C", "4e", 0.0747, 0.5162, 0.5562], ["C", "4e", 0.2264, 0.6654, 0.848], ["C", "4e", 0.2645, 0.5346, 0.997], ["C", "4e", 0.3552, 0.6957, 0.9627], ["C", "4e", 0.3923, 0.5626, 0.1179], ["C", "4e", 0.439, 0.644, 0.0999], ["N", "4e", 0.184, 0.5862, 0.8666], ["H", "4e", 0.0081, 0.0113, 0.665], ["H", "4e", 0.0339, 0.1092, 0.782], ["H", "4e", 0.125, 0.5616, 0.4659], ["H", "4e", 0.1556, 0.0348, 0.0897], ["H", "4e", 0.1522, 0.703, 0.7435], ["H", "4e", 0.2225, 0.0285, 0.5001], ["H", "4e", 0.389, 0.7595, 0.9473], ["H", "4e", 0.4525, 0.5205, 0.2251], ["H", "4e", 0.4603, 0.1673, 0.3071], ["Br", "4e", 0.039, 0.1677, 0.3214], ["Br", "4e", 0.3677, 0.1444, 0.8697]], "relaxed_in": "r²SCAN+rVV10", "before_relaxation": {"source": "a measured one from the Crystallography Open Database", "space_group": "P2_1/c", "cell": {"a": 9.177, "b": 16.292, "c": 6.945, "beta": 99.88}, "sites": [["Ag", "4e", 0.2033, 0.2462, 0.1065], ["C", "4e", 0.0484, 0.5581, 0.7395], ["C", "4e", 0.074, 0.5152, 0.5572], ["C", "4e", 0.2416, 0.6598, 0.84], ["C", "4e", 0.2593, 0.5329, 0.9978], ["C", "4e", 0.3692, 0.6853, 0.9571], ["C", "4e", 0.3847, 0.5568, 0.1172], ["C", "4e", 0.4401, 0.6339, 0.0969], ["N", "4e", 0.1893, 0.5845, 0.8624], ["H", "4e", 0.0036, 0.0215, 0.6855], ["H", "4e", 0.0137, 0.1058, 0.7959], ["H", "4e", 0.1198, 0.5527, 0.4769], ["H", "4e", 0.1402, 0.0309, 0.0911], ["H", "4e", 0.1916, 0.6948, 0.7453], ["H", "4e", 0.2217, 0.0195, 0.5098], ["H", "4e", 0.407, 0.7373, 0.9411], ["H", "4e", 0.4327, 0.5212, 0.2121], ["H", "4e", 0.4742, 0.1511, 0.3216], ["Br", "4e", 0.0226, 0.1703, 0.3245], ["Br", "4e", 0.3507, 0.1515, 0.8828]]}}, "values": {"formation_energy_eV_per_atom": -0.147, "energy_above_hull_meV_per_atom": 157, "cohesive_energy_eV_per_atom": 4.44, "band_gap_eV": 2.07, "gap_is_direct": false, "least_direct_gap_eV": 2.13, "density_g_per_cm3": 2.57, "volume_Å3_per_atom": 12.11, "magnetic_order": "none", "covalent_groups_of_non_metals_per_formula_unit": {"C14H18N2": 1}, "dimensions_of_bonding": 1, "is_polar": false, "nearest_neighbours_Å": {"C–H": 1.08, "C–N": 1.34, "H–Br": 2.69, "Ag–Br": 2.71}, "neighbours": {"Ag": "4 Br (2 at 2.71, 1 at 2.72 and 1 at 2.73 Å) [AgBr₄ tetrahedron, angles 100 to 126°]", "C1": "2 H at 1.09 Å (109° apart), 1 N at 1.47 Å and 1 C at 1.51 Å (N–C–C 112°)", "C2": "2 H at 1.09 Å (108° apart) and 2 C at 1.51 and 1.52 Å (C–C–C 109°)", "C3 and C4": "1 H at 1.08 to 1.09 Å, 1 N at 1.34 to 1.35 Å and 1 C at 1.38 Å (N–C–C 120°)", "C5, C6 and C7": "1 H at 1.08 to 1.09 Å and 2 C at 1.38 to 1.39 Å (C–C–C 119°)", "N": "3 C (1 at 1.34, 1 at 1.35 and 1 at 1.47 Å)", "H1, H2, H3, H4, H5, H6, H7, H8 and H9": "1 C at 1.08 to 1.09 Å", "Br1": "1 H at 2.69 Å (bonded to another atom) and 2 Ag at 2.71 and 2.73 Å (Ag–Br–Ag 78°)", "Br2": "2 Ag at 2.71 and 2.72 Å (78° apart)"}, "shortest_distances_of_other_pairs_Å": {"Ag–Ag": 3.42}, "lowest_mixture_of_other_formulas": [{"formula": "CH4", "space_group": "I-43m", "share_of_atoms": 0.312, "formation_energy_eV_per_atom": -0.258, "structure_is_from": "the Materials Project"}, {"formula": "NH4Br", "space_group": "P-43m", "share_of_atoms": 0.3, "formation_energy_eV_per_atom": -0.6, "structure_is_from": "the Materials Project"}, {"formula": "C", "share_of_atoms": 0.287}, {"formula": "AgBr", "space_group": "Fm-3m", "share_of_atoms": 0.1, "formation_energy_eV_per_atom": -0.436, "structure_is_from": "the Materials Project"}], "energy_above_that_mixture_meV_per_atom": 157}, "measured": ["Measured at an unlisted temperature: a = 9.177 Å, b = 16.292 Å, c = 6.945 Å and β = 99.88° (Qiao et al., CrystEngComm, 2012; COD 7207844). The relaxed volume is 5.3% smaller. In the measured cell, the relaxed fractional coordinates put every atom but H within 0.23 Å of its measured place, and every H within 0.41 Å. A measured place of H is often rough, above all where it was found with X-rays, which hardly see H and put it too near the atom that it is bonded to."], "notes_on_the_results": {"notes": ["DFT reaches this structure both by itself and after a learned potential has taken the relaxation's first steps. No distortion of lower symmetry was looked for, except any that an order of spins or orbitals brings, so the crystal may be unstable against one.", "Its volume ends 5% smaller than in the measured structure from which it began. The calculation leaves out thermal and zero-point expansion.", "Through its 4 Br, Ag shares edges with 2 Ag. That count leaves out C and N.", "The strongest bonds, judged by their lengths, form chains and separate C₁₄H₁₈N₂ groups, and the shortest contact between those is H–H at 2.27 Å. That joins two of one kind of part, and not parts of different kinds. Between atoms other than H it is C–C at 3.35 Å.", "No moments survive from a start with parallel spins.", "The band gap is indirect, from Γ to the zone-boundary point k = (0.5, 0, −0.5). The least direct gap lies at a point near k = (0.51, 0.08, −0.26). Here k is in the reciprocal axes of the conventional cell."]}, "run_times": {"relaxation_and_ground_state": ["The learned potential PET-MAD, first guess at the structure, which DFT may not use (80 atoms): 42 s on 4 vCPUs (AMD EPYC).", "r²SCAN+rVV10 single point, 2 runs (80 atoms, 12 k-points, spin-polarised): 21 to 24 s each on 16 vCPUs (AMD EPYC).", "r²SCAN+rVV10 relaxation, 5 runs (80 atoms): from 14 s (12 k-points, 2 steps) to 61 s (12 k-points, 15 steps) on 16 vCPUs (AMD EPYC), summing to 3.2 min.", "r²SCAN+rVV10 single point with band energies, 3 runs (80 atoms, 12 k-points): from 19 s (bands at 15 k-points) to 39 s (bands at 49 k-points) on 16 vCPUs (AMD EPYC), summing to 82 s.", "Together these used 88 vCPU-minutes."]}}